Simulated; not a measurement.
{"formula": "Sc2CrIrO8", "space_group": "Cmmm", "property": "dielectric response", "method": {"name": "PBEsol+U (U = 2.8 eV on Cr and 2.5 eV on Ir) perturbation theory, at 0 K", "program": "dft", "known_error": "In our tests of PBEsol on magnetic insulators, nearly all with a U, the electronic permittivity was typically 17% above the measured one (17 crystals, whose mean errors ran from 5 to 40%), and the static one typically 15% off, mostly too high, and at worst by about 43% (19, many measured at room temperature), but no tested crystal had a moment on a 4d or 5d metal."}, "notes": ["HSE06, or a U, can also open a gap in a crystal that is really a metal, and an insulator's response then doesn't apply to it.", "The remaining notes are on the crystal's structure and ground state.", "Without a U, r²SCAN can turn an insulating oxide or halide with moments into a metal.", "The magnetic orders were compared without spin–orbit coupling, which is strong on Ir, and can change which is lowest.", "r²SCAN can give a metal moments that are too large, or that the real one lacks, and can choose the wrong order."], "caution": "Some of these results are doubtful; see the notes after them.", "structure": {"cell": {"a": 6.462, "b": 6.658, "c": 6.167}, "sites": [["Sc", "4k", 0, 0, 0.2453], ["Cr", "2b", 0.5, 0, 0], ["Ir", "2c", 0.5, 0, 0.5], ["O", "4g", 0.2181, 0, 0], ["O", "4h", 0.2085, 0, 0.5], ["O", "8n", 0, 0.3192, 0.2432]], "relaxed_in": "r²SCAN", "starting_structure": "a calculated one from the Alexandria database"}, "values": {"static_permittivity": null, "electronic_permittivity": null, "ionic_permittivity": null, "refractive_index": null, "principal_refractive_indices": null, "birefringence": null, "reflectance_below_the_gap": null, "electronic_polarisability_Å3_per_formula_unit": null, "static_permittivity_tensor": null, "electronic_permittivity_tensor": null, "born_charges_e": null, "infrared_active_frequencies_cm-1": null, "permittivity_that_each_adds": null, "other_optical_frequencies_cm-1": null, "highest_polar_longitudinal_frequency_cm-1": null}, "ground_state": {"method": "r²SCAN", "program": "dft", "energy_above_hull_meV_per_atom": 123, "magnetic_order": "antiferromagnetic", "kind_of_order_is_decided_in_this_method": false}, "notes_on_the_results": {"notes": ["No permittivity is given. In r²SCAN the gap is under 0.3 eV, so the crystal was relaxed again in PBEsol+U, with a U of 2.8 eV on Cr and 2.5 eV on Ir. These results are for that crystal, and the structure that is given is the one from which it began. The new cell is 0.2% smaller. In PBEsol+U the crystal has no gap, so it screens a steady field completely.", "The crystal has no gap in r²SCAN, and a separate run found one of 1.03 eV in HSE06. That gap is without spin–orbit coupling, which could narrow or close it.", "The remaining notes are on the crystal's structure and ground state.", "The magnetic order is undecided, since the lowest states are too close to rank with confidence."]}, "run_times": {"this_property": ["r²SCAN+U single point, 10 runs (24 atoms, spin-polarised): from 13 s (24 k-points, light settings) to 45 s (36 k-points) on 4 vCPUs (AMD EPYC), summing to 4.3 min.", "r²SCAN+U single point (24 atoms, 320 k-points, spin-polarised): 55 s on 16 vCPUs (AMD EPYC).", "r²SCAN+U search for the lowest filling of the orbitals, 2 runs (24 atoms, 18 k-points, spin-polarised, light settings): 18 s to 3.5 min each on 4 vCPUs (AMD EPYC).", "r²SCAN+U relaxation, 2 runs (24 atoms, spin-polarised): 31 s (140 k-points, 2 steps) and 76 s (80 k-points, 10 steps) on 16 vCPUs.", "PBEsol+U single point, 13 runs (24 atoms, spin-polarised): from 11 s (24 k-points, light settings) to 26 s (36 k-points) on 4 vCPUs (AMD EPYC), summing to 4.1 min.", "PBEsol+U single point (24 atoms, 320 k-points, spin-polarised): 64 s on 16 vCPUs (AMD EPYC).", "PBEsol+U search for the lowest filling of the orbitals, 2 runs (24 atoms, 18 k-points, spin-polarised, light settings): 11 s to 6.2 min each on 4 vCPUs (AMD EPYC).", "PBEsol+U relaxation (24 atoms, 144 k-points, spin-polarised, 8 steps): 63 s on 16 vCPUs (AMD EPYC).", "PBEsol+U single point with band energies, 2 runs (24 atoms, 320 k-points, spin-polarised): 32 s (bands at 15 k-points) and 54 s (bands at 254 k-points) on 16 vCPUs (AMD EPYC).", "Together these used 2.9 vCPU-hours."]}}